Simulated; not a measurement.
{"molecule": "GeH3(iPr)", "what": "How isopropylgermane ionises, takes up an electron and breaks into ions, in the gas", "formula": "C3H10Ge", "ligands": {"iPr": "isopropyl"}, "about": "Each species is calculated as one molecule in vacuum, in its lowest form found. Molecules are chosen to fill series, and some have never been made.", "series": ["The ions of MH3(iPr), in the gas", "The ions of Ge(iPr)X3, in the gas", "The ions of GeH3X, in the gas", "Ions by the loss of H from MH3(iPr), in the gas", "Ions by the loss of X from Ge(iPr)X3, in the gas", "Ions by the loss of H from GeH3X, in the gas", "Ions by the loss of iPr from MH3(iPr), in the gas", "Ions by the loss of iPr from Ge(iPr)X3, in the gas", "Ions by the loss of X from GeH3X, in the gas"], "method": {"program": "PySCF 2.15.1, with density fitting. Our own code converges most of its orbitals, by direct minimisation, moves the atoms, and does some of its sums in a faster order.", "structures": "Relaxed in ωB97X-D3(BJ) and def2-TZVP (def2-SVP on C and H past 12 atoms), with core potentials beyond Kr, and with diffuse s and p functions for an anion. Differences of its forces gave the harmonic vibrations. Hirshfeld's charges and spins rest on spherical, spin-restricted Hartree–Fock atoms in their ground configurations, with fractional fillings.", "search": "A neutral's shapes, conformers and spins were searched with the learned potential OrbMol-v2, and then with DFT. Each ion was relaxed in its likely spins, first in def2-SVP, from the neutral's structure, from forms that the potential proposed and, with up to 8 atoms, from stretched and bent ones. It's the lowest form that any start reached, even if its bonds changed. Other isomers weren't searched for, and may lie lower.", "energies": "Differences of single points on those structures, with all electrons and scalar relativity (X2C), in x2c-TZVPPall with diffuse s, p and d functions (on H, x2c-TZVPall with a diffuse s). Each electronic state is the lowest found in ωB97X-D3(BJ), and the other methods start from it. Open shells are unrestricted, and so is a singlet where that was found to lower it. The main method is ωB97M-V, whose VV10 term is added after convergence, and B2GP-PLYP is a double hybrid. Each species has the spin that is lowest in ωB97M-V, unless all three other functionals put another lower. PBE0, and r²SCAN more so, tend to spread a hole or an extra electron too widely, which makes such ions too stable. An anion counts only if it holds its electron, in ωB97M-V and at its own structure, since the energy of one that doesn't depends on the basis.", "CCSD(T)": "On BHandHLYP's determinant of the same state, in x2c-QZVPPall with diffuse s to f functions (on H, x2c-TZVPPall with diffuse s and p). The empty orbitals are cut to the natural ones with fillings over about 10⁻⁴, and MP2 adds the rest. The valence is correlated, with the outer core of groups 1 to 12 and the filled d shell of groups 13 and 14. It isn't extrapolated to a complete basis.", "shared_terms": "Every method's value includes the same spin–orbit shift, from two-component X2C with Boettger's screening, in a split-valence basis, with 30% exact and 70% non-collinear Slater exchange, whose spin part is scaled where a transition metal's spin would otherwise change. In tests that scaling itself lowered a state by up to 0.14 eV (2% of an ionisation energy), and which states had it isn't recorded. The shift can also miss much of a degenerate level's lowering, which matters most in small radicals of heavy metals. Adiabatic values and thresholds are for 0 K, with the same unscaled zero-point energies. Vertical ones have none. An affinity is positive where the anion lies below the neutral.", "neutrals_whose_search_was_refined_in_PBE0-D3(BJ)_in_dft": ["GeH3(iPr)", "GeH3", "iPr"]}, "checks_against_measurements": ["On 58 measured vertical ionisation energies of main-group molecules (all closed-shell, and mostly halides, hydrides and organics), ωB97M-V is off by a mean of 0.14 eV (1.3%), which passes the limit of 3% that was set beforehand, as do its trends. It had no case like this one, so this counts as unchecked.", "On 34 measured adiabatic ionisation energies of main-group molecules (mostly small hydrides, halides and alkyls, and none of Ga, In, Sn or Zn), ωB97M-V is off by a mean of 0.16 eV (1.6%), which passes the limit of 3% that was set beforehand, as do its trends. It had no case like this one, so this counts as unchecked.", "On 16 measured thresholds of dissociative ionisation (of halomethanes, three hydrides and three carbonyls), ωB97M-V is off by a mean of 0.25 eV (2.1%), which passes the limit of 3% that was set beforehand, as do its trends. It had no case like this one, so this counts as unchecked.", "Vertical affinities and the other thresholds have no check of their own."], "check_of_the_search": "120 of these molecules, of up to 25 atoms, were drawn at random and calculated again from other starts, with twice the search. Of 63 main-group ones, 59 kept their ionisation energies and adiabatic affinity within 0.05 eV (about 0.5% of an ionisation energy), and in 1 a value changed by over 0.2 eV or only one search found the ion. Of 57 with a transition metal, 54 kept their ionisation energies and adiabatic affinity within 0.05 eV (about 0.5% of an ionisation energy), and in none a value changed by over 0.2 eV or only one search found the ion.", "check_in_a_second_code": "Psi4 1.11 repeated ωB97M-V's single points for 56 small molecules drawn at random, from its own first guess and with no search for the electronic state. Of 99 adiabatic ionisation energies and affinities, 88 agree within 0.02 eV (about 0.2% of an ionisation energy, or 1% of an affinity), and 9 differ by over 0.1 eV. In 8 of those Psi4's total energies are the higher, as they would be if it stopped in a higher state. The median difference is 0.3 meV. ", "ionisation": {"vertical_ionisation_energy": {"eV": {"ωB97M-V": 10.02, "PBE0-D3(BJ)": 9.86, "r²SCAN-D4": 9.74, "B2GP-PLYP-D3(BJ)": 10.04, "CCSD(T)": 10.17}, "agreement": "They agree on its sign, and span 0.43 eV (4% of ωB97M-V's).", "of_which_eV": {"spin–orbit": 0.0}}, "adiabatic_ionisation_energy": {"eV": {"ωB97M-V": 8.96, "PBE0-D3(BJ)": 8.84, "r²SCAN-D4": 8.75, "B2GP-PLYP-D3(BJ)": 8.97, "CCSD(T)": 9.14}, "agreement": "They agree on its sign, and span 0.39 eV (4% of ωB97M-V's).", "of_which_eV": {"zero-point": -0.07, "spin–orbit": 0.0}}, "the_ion's_relaxation_from_the_neutral's_structure_in_ωB97M-V_eV": -0.99, "the_orbital_that_is_emptied_in_ωB97M-V": {"percent_on": {"C 2p": 49, "H 1s": 26, "Ge 4p": 22}, "rms_radius_Å": 1.9, "without_that_electron_it_is_a": "doublet"}}, "attachment": {"notes": ["At the neutral's structure, GeH3(iPr)⁻ isn't bound in these calculations, so no vertical affinity is given.", "No form of GeH3(iPr)⁻ was found that holds its electron and lies less than 1 eV above GeH3(iPr), in ωB97X-D3(BJ) and without zero-point energy."]}, "breaking": {"a_threshold_is": "The least energy that an electron has to bring, for two parts at rest in their lowest forms. An ion can appear later than that, since no barrier or rate of breaking is calculated, and attachment happens only at the molecule's resonances, which aren't calculated either. A negative threshold means that the step gives out energy. To break a bond into neutrals or an ion pair, an electron usually has to excite the molecule first, which can take several eV more than the energy given. Only the breaks that are listed were calculated, and another, such as one within a ligand or the loss of H2 or HX, may need less.", "breaks": [{"parts": [{"species": "GeH2(iPr)", "name": "dihydrido(isopropyl)germanium", "spins": {"GeH2(iPr)": "doublet", "GeH2(iPr)⁺": "singlet", "GeH2(iPr)⁻": "singlet"}, "in_ωB97M-V_eV": {"adiabatic ionisation energy": 7.02, "adiabatic electron affinity": 1.53}}, {"species": "H", "name": "hydrogen atom", "spins": {"H": "doublet", "H⁺": "singlet", "H⁻": "singlet"}, "in_ωB97M-V_eV": {"adiabatic ionisation energy": 13.45, "adiabatic electron affinity": 0.76}}], "thresholds": [{"bond dissociation energy at 0 K": "GeH3(iPr) → GeH2(iPr) + H", "eV": {"ωB97M-V": 3.56, "PBE0-D3(BJ)": 3.45, "r²SCAN-D4": 3.47, "B2GP-PLYP-D3(BJ)": 3.52, "CCSD(T)": 3.62}, "agreement": "They agree on its sign, and span 0.17 eV (5% of ωB97M-V's).", "of_which_eV": {"zero-point": -0.25, "spin–orbit": 0.0}}, {"dissociative ionisation": "e⁻ + GeH3(iPr) → GeH2(iPr)⁺ + H + 2 e⁻", "eV": {"ωB97M-V": 10.58, "PBE0-D3(BJ)": 10.5, "r²SCAN-D4": 10.6, "B2GP-PLYP-D3(BJ)": 10.57, "CCSD(T)": 10.72}, "agreement": "They agree on its sign, and span 0.22 eV (2% of ωB97M-V's).", "of_which_eV": {"zero-point": -0.24, "spin–orbit": 0.0}, "dissociation_energy_of_GeH3(iPr)⁺_into_these_in_ωB97M-V_eV": 1.63}, {"dissociative ionisation": "e⁻ + GeH3(iPr) → GeH2(iPr) + H⁺ + 2 e⁻", "eV": {"ωB97M-V": 17.02, "PBE0-D3(BJ)": 17.09, "r²SCAN-D4": 17.08, "B2GP-PLYP-D3(BJ)": 17.1, "CCSD(T)": 17.22}, "agreement": "They agree on its sign, and span 0.20 eV (1% of ωB97M-V's).", "of_which_eV": {"zero-point": -0.25, "spin–orbit": 0.0}, "dissociation_energy_of_GeH3(iPr)⁺_into_these_in_ωB97M-V_eV": 8.06}, {"dissociative attachment": "e⁻ + GeH3(iPr) → GeH2(iPr)⁻ + H", "eV": {"ωB97M-V": 2.04, "PBE0-D3(BJ)": 2.02, "r²SCAN-D4": 2.01, "B2GP-PLYP-D3(BJ)": 2.09, "CCSD(T)": 2.08}, "agreement": "They agree on its sign, and span 0.08 eV (4% of ωB97M-V's).", "of_which_eV": {"zero-point": -0.32, "spin–orbit": 0.0}}, {"dissociative attachment": "e⁻ + GeH3(iPr) → GeH2(iPr) + H⁻", "eV": {"ωB97M-V": 2.8, "PBE0-D3(BJ)": 2.87, "r²SCAN-D4": 2.79, "B2GP-PLYP-D3(BJ)": 3.01, "CCSD(T)": 2.9}, "agreement": "They agree on its sign, and span 0.22 eV (8% of ωB97M-V's).", "of_which_eV": {"zero-point": -0.25, "spin–orbit": 0.0}}, {"ion pair": "e⁻ + GeH3(iPr) → GeH2(iPr)⁺ + H⁻ + e⁻", "eV": {"ωB97M-V": 9.82, "PBE0-D3(BJ)": 9.92, "r²SCAN-D4": 9.92, "B2GP-PLYP-D3(BJ)": 10.06, "CCSD(T)": 10.0}, "agreement": "They agree on its sign, and span 0.24 eV (2% of ωB97M-V's).", "of_which_eV": {"zero-point": -0.24, "spin–orbit": 0.0}}]}, {"parts": [{"species": "GeH3", "name": "germyl radical", "spins": {"GeH3": "doublet", "GeH3⁺": "singlet", "GeH3⁻": "singlet"}, "in_ωB97M-V_eV": {"adiabatic ionisation energy": 7.9, "adiabatic electron affinity": 1.63}}, {"species": "iPr", "name": "isopropyl radical", "spins": {"iPr": "doublet", "iPr⁺": "singlet", "iPr⁻": "singlet"}, "in_ωB97M-V_eV": {"adiabatic ionisation energy": 7.24, "adiabatic electron affinity": -0.29}}], "thresholds": [{"bond dissociation energy at 0 K": "GeH3(iPr) → GeH3 + iPr", "eV": {"ωB97M-V": 3.0, "PBE0-D3(BJ)": 2.89, "r²SCAN-D4": 2.72, "B2GP-PLYP-D3(BJ)": 3.03, "CCSD(T)": 3.08}, "agreement": "They agree on its sign, and span 0.36 eV (12% of ωB97M-V's).", "of_which_eV": {"zero-point": -0.23, "spin–orbit": 0.0}}, {"dissociative ionisation": "e⁻ + GeH3(iPr) → GeH3⁺ + iPr + 2 e⁻", "eV": {"ωB97M-V": 10.89, "PBE0-D3(BJ)": 10.9, "r²SCAN-D4": 10.88, "B2GP-PLYP-D3(BJ)": 10.92, "CCSD(T)": 11.05}, "agreement": "They agree on its sign, and span 0.17 eV (2% of ωB97M-V's).", "of_which_eV": {"zero-point": -0.21, "spin–orbit": 0.0}, "dissociation_energy_of_GeH3(iPr)⁺_into_these_in_ωB97M-V_eV": 1.94}, {"dissociative ionisation": "e⁻ + GeH3(iPr) → GeH3 + iPr⁺ + 2 e⁻", "eV": {"ωB97M-V": 10.24, "PBE0-D3(BJ)": 10.27, "r²SCAN-D4": 10.14, "B2GP-PLYP-D3(BJ)": 10.36, "CCSD(T)": 10.49}, "agreement": "They agree on its sign, and span 0.35 eV (3% of ωB97M-V's).", "of_which_eV": {"zero-point": -0.22, "spin–orbit": 0.0}, "dissociation_energy_of_GeH3(iPr)⁺_into_these_in_ωB97M-V_eV": 1.28}, {"dissociative attachment": "e⁻ + GeH3(iPr) → GeH3⁻ + iPr", "eV": {"ωB97M-V": 1.36, "PBE0-D3(BJ)": 1.32, "r²SCAN-D4": 1.14, "B2GP-PLYP-D3(BJ)": 1.5, "CCSD(T)": 1.47}, "agreement": "They agree on its sign, and span 0.36 eV (26% of ωB97M-V's).", "of_which_eV": {"zero-point": -0.29, "spin–orbit": 0.0}}, {"dissociative attachment": "e⁻ + GeH3(iPr) → GeH3 + iPr⁻", "eV": {"ωB97M-V": 3.29, "PBE0-D3(BJ)": 3.3, "r²SCAN-D4": 3.14, "B2GP-PLYP-D3(BJ)": 3.37, "CCSD(T)": 3.31}, "agreement": "They agree on its sign, and span 0.23 eV (7% of ωB97M-V's).", "of_which_eV": {"zero-point": -0.28, "spin–orbit": 0.0}}, {"ion pair": "e⁻ + GeH3(iPr) → GeH3⁻ + iPr⁺ + e⁻", "eV": {"ωB97M-V": 8.61, "PBE0-D3(BJ)": 8.69, "r²SCAN-D4": 8.57, "B2GP-PLYP-D3(BJ)": 8.84, "CCSD(T)": 8.88}, "agreement": "They agree on its sign, and span 0.31 eV (4% of ωB97M-V's).", "of_which_eV": {"zero-point": -0.28, "spin–orbit": 0.0}}]}], "notes": ["In ωB97M-V the lowest dissociative ionisation here is e⁻ + GeH3(iPr) → GeH3 + iPr⁺ + 2 e⁻, at 10.24 eV. It's the lowest in the other methods too.", "In ωB97M-V the lowest dissociative attachment here is e⁻ + GeH3(iPr) → GeH3⁻ + iPr, at 1.36 eV. It's the lowest in the other methods too."]}, "structures": [{"species": "GeH3(iPr)", "spin": "singlet", "in_ωB97X-D3(BJ)": {"parts": [{"part": "Ge", "count": 1, "Hirshfeld_charge_e": 0.27}, {"part": "H", "count": 3, "distances_Å": {"Ge–H": 1.542}, "Hirshfeld_charge_e": -0.07}, {"part": "iPr", "count": 1, "distances_Å": {"Ge–C": 1.959}, "Hirshfeld_charge_e": -0.06}], "angles_degrees": {"C–Ge–H": [109, 111], "H–Ge–H": [109]}, "zero_point_energy_eV": 3.199, "atoms_Å": "Ge 0.000 0.000 0.000; H 1.228 0.707 0.608; H -0.330 0.663 -1.351; H 0.358 -1.478 -0.247; C -1.193 -0.550 2.560; C -1.513 0.151 1.236; C -1.889 1.621 1.443; H -2.047 -0.491 3.256; H -0.954 -1.616 2.413; H -0.329 -0.080 3.059; H -2.359 -0.369 0.753; H -1.054 2.184 1.894; H -2.151 2.116 0.495; H -2.754 1.717 2.122"}}, {"species": "GeH3(iPr)⁺", "spin": "doublet", "⟨S²⟩_in_ωB97M-V": 0.75, "starts_relaxed": {"by the learned potential": 20, "by DFT": 2}, "in_ωB97X-D3(BJ)": {"parts": [{"part": "Ge", "count": 1, "Hirshfeld_charge_e": 0.5, "Hirshfeld_spin": 0.26}, {"part": "H", "count": 3, "distances_Å": {"Ge–H": 1.522}, "Hirshfeld_charge_e": 0.0, "Hirshfeld_spin": 0.02}, {"part": "iPr", "count": 1, "distances_Å": {"Ge–C": 2.25}, "Hirshfeld_charge_e": 0.49, "Hirshfeld_spin": 0.68}], "angles_degrees": {"C–Ge–H": [99, 100], "H–Ge–H": [117]}, "zero_point_energy_eV": 3.125, "atoms_Å": "Ge 0.000 0.000 0.000; H 0.558 1.199 -0.754; H 0.459 -0.194 1.438; H -1.411 -0.451 -0.351; C 0.720 -2.873 -0.258; C 1.154 -1.654 -0.998; C 0.814 -1.490 -2.441; H -0.320 -3.159 -0.477; H 0.886 -2.811 0.827; H 1.361 -3.705 -0.623; H 2.109 -1.204 -0.672; H 1.042 -0.489 -2.836; H 1.465 -2.199 -2.997; H -0.225 -1.771 -2.670"}}], "run_times": ["ωB97X-D3(BJ) relaxations of a neutral species, with its vibrations, and its single points in four functionals and with spin–orbit coupling, and its ions at that structure, its Hartree–Fock orbitals and its dipole in small fields, in PySCF, 5 runs (1 to 14 atoms): 6 to 741 s each on 4 vCPUs (AMD EPYC, Intel Xeon).", "CCSD(T) in a quadruple-zeta basis, in PySCF, 9 runs (13 to 14 atoms): 77 to 899 s each on 16 vCPUs (AMD EPYC).", "search over the ions' shapes, conformers and spins, with the learned potential OrbMol-v2, 4 runs (4 to 14 atoms): 16 to 98 s each on 4 vCPUs (AMD EPYC, Intel Xeon).", "ωB97X-D3(BJ) relaxations of a cation, with its vibrations, and its single points in four functionals and with spin–orbit coupling, in PySCF, 5 runs (1 to 14 atoms): 4 to 388 s each on 4 vCPUs (AMD EPYC, Intel Xeon).", "ωB97X-D3(BJ) relaxations of an anion, in PySCF (14 atoms): 289 s on 4 vCPUs (Intel Xeon).", "search over shapes, conformers and spins, with the learned potential OrbMol-v2 (13 atoms): 21 s on 4 vCPUs (AMD EPYC).", "ωB97X-D3(BJ) relaxations of an anion, with its vibrations, and its single points in four functionals and with spin–orbit coupling, in PySCF, 4 runs (1 to 13 atoms): 4 to 381 s each on 4 vCPUs (AMD EPYC).", "CCSD(T) in a quadruple-zeta basis, in PySCF, 9 runs (1 to 10 atoms): 4 to 134 s each on 4 vCPUs (AMD EPYC)."]}